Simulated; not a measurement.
{"formula": "KEuAsO4", "space_group": "P2_1/m", "property": "magnetic ordering temperature, exchange couplings and magnons", "method": {"name": "r²SCAN+U (U = 5.4 eV on Eu) linear response, with a classical Monte Carlo", "program": "The DFT code and UppASD 6.0.2", "known_error": "It gave 0.5 to 2.9 times the measured one, and came within a quarter for none."}, "notes": ["These values belong to the calculated collinear order, which may well not be the real one, and another order would have others.", "The spins are turned slightly, with all the electrons free to relax, and the energy is mapped on E = −Σ J e·e over pairs of unit vectors, so a positive J favours parallel spins.", "The Curie–Weiss temperature is much rougher than an ordering temperature, and can have the wrong sign where couplings compete.", "A coupling's neighbours are the number of such pairs that an atom of its first site has, on average.", "With the same couplings, quantum spins S would have mean-field and Curie–Weiss temperatures (S + 1)/S times as large as these classical ones.", "The model leaves out the spins' dipolar energy, which matters where they order at a few kelvin.", "With a U the couplings and magnons may still be too strong. Classical spins order too low, which can hide that in the temperature.", "The remaining notes are on the crystal's structure and ground state.", "r²SCAN can make the volume of a compound of divalent Eu 5% too small.", "r²SCAN puts europium's filled 4f states too high, so the real gap may be much wider than r²SCAN's.", "r²SCAN can choose the wrong magnetic order, or give one to a crystal that really has none."], "caution": "Some of these results are doubtful; see the notes after them.", "structure": {"cell": {"a": 6.002, "b": 5.831, "c": 7.261, "beta": 106.23}, "sites": [["K", "2e", 0.1958, 0.25, 0.4276], ["Eu", "2e", 0.2841, 0.25, 0.9488], ["As", "2e", 0.7402, 0.25, 0.8162], ["O", "2e", 0.9076, 0.25, 0.0481], ["O", "2e", 0.9184, 0.25, 0.6727], ["O", "4f", 0.4422, 0.5205, 0.2164]], "relaxed_in": "r²SCAN", "starting_structure": "a calculated one from the Open Quantum Materials Database"}, "values": {"curie_temperature_K": 2.4, "mean_field_temperature_K": 5.8, "curie_weiss_temperature_K": 5.8, "model_keeps_the_order": true, "magnon_bandwidth_meV": 0.74, "spin_wave_stiffness_meV_Å2": 0.44, "exchange_stiffness_pJ_per_m": 0.01, "mean_spins_with_what_they_induce_μB": {"Eu": 7.0}, "chief_couplings": [{"pair": "Eu–Eu", "distance_Å": 3.83, "neighbours": 2, "J_meV": 0.57}, {"pair": "Eu–Eu", "distance_Å": 4.7, "neighbours": 2, "J_meV": 0.07}, {"pair": "Eu–Eu", "distance_Å": 5.83, "neighbours": 2, "J_meV": 0.03}, {"pair": "Eu–Eu", "distance_Å": 6.0, "neighbours": 2, "J_meV": 0.08}]}, "ground_state": {"method": "r²SCAN", "program": "dft", "energy_above_hull_meV_per_atom": 96, "magnetic_order": "ferromagnetic", "kind_of_order_is_decided_in_this_method": false}, "notes_on_the_results": {"notes": ["Europium's couplings are weak, so they can be sensitive to the PAW data, to the U, and to the orbitals on which that acts, which here are orthogonalised pseudo-atomic ones.", "In this calculation it is an insulator.", "All of one atom's couplings add up to: Eu +1.50 meV. The model fades them out between 7 and 14 Å, and each sum is of the faded ones, though the chief couplings are given whole.", "In the model this order is stable against every small turn, so no spiral, canting or other order lies lower.", "In one direction its order has next to no stiffness, since its layers or chains are hardly coupled or since couplings cancel, and a lone layer or chain of such spins never quite orders. So the Monte Carlo's figure is only an estimate: the temperature at which the order spreads across the finite sample that was simulated, or across one of its layers. Whether and where the real crystal orders would depend on its anisotropy and on quantum fluctuations, which are left out.", "The magnons are from linear spin-wave theory without anisotropy. Their stiffness is the geometric mean of three principal values that run from 0.03 to 1.9 meV Å².", "The response is on a k-mesh of 80 points, with a smearing of 0.05 eV.", "The remaining notes are on the crystal's structure and ground state.", "Another structure of this formula, one built by analogy with a form of KBaAsO₄, in space group Pnma, lies 66 meV per atom below the crystal.", "Going by its formulas, the lowest mixture of competing phases holds more trivalent Eu than the crystal does. r²SCAN binds that ion too weakly, and so puts the crystal too low against that mixture.", "The magnetic order is undecided, since the lowest states are too close to rank with confidence."]}, "run_times": {"this_property": ["r²SCAN+U single point (14 atoms, 60 k-points, spin-polarised, light settings): 15 s on 4 vCPUs (Intel Xeon).", "r²SCAN+U single point with exchange couplings (14 atoms, 80 k-points, spin-polarised): 7.3 min on 4 vCPUs (Intel Xeon).", "UppASD, classical Heisenberg Monte Carlo temperature scan with the model's ground state and spin waves (2 spins and 92 couplings per cell, supercells of some thousands of spins): 3.0 min on 2 vCPUs (Intel Xeon).", "Together these used 36 vCPU-minutes."]}}